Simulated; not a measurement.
{"molecule": "NbF2Cl", "what": "The cross section and rate for the ionisation of chlorodifluoroniobium by electrons, with its polarisability, in the gas", "formula": "ClF2Nb", "about": "Each species is calculated as one molecule in vacuum, in its lowest form found. Molecules are chosen to fill series, and some have never been made.", "series": ["The ions of MF2Cl, in the gas", "The ions of NbFₙCl, in the gas", "The ions of NbF₃₋ₙClₙ, in the gas", "The ions of NbF2Clₙ, in the gas"], "method": {"structure": "The lowest form found of the neutral, a triplet, from starts that the learned potential OrbMol-v2 proposed. It was relaxed in ωB97X-D3(BJ), in PySCF.", "cross_section": "The binary-encounter-Bethe (BEB) model of Kim and Rudd (Phys. Rev. A 50, 3954), a formula with no fitted constant, on the binding and kinetic energies of Hartree–Fock orbitals from PySCF 2.15.1. Those are in def2-TZVP. The level with the largest share (93%) of the orbital that ωB97X-D3(BJ)'s ion lacks is moved to ωB97M-V's vertical ionisation energy, as is any that lies above that, and the others keep Hartree–Fock's energies, which are often too deep. The rates depend strongly on those levels, so they're rougher than the peak. It's the total over all the ions that a collision gives, but leaves out excitation followed by autoionisation. Orbitals of like energies are listed together. Atoms beyond Ne have that basis uncontracted, and SBKJC core potentials, after Huo and Kim (Chem. Phys. Lett. 319, 576). Ionisation from those cores is left out.", "on_G₀W₀'s_levels": "The same sum, on ωB97X-D3(BJ)'s orbitals in that basis, with their binding energies from PySCF's G₀W₀ (density-fitted, by analytic continuation), and with no level moved. Each estimates a band of the photoelectron spectrum, without spin–orbit coupling, though beyond about 20 eV a real band often breaks up into satellites. Levels that DFT puts deeper than 40 eV only keep DFT's energies, and are marked so. A level's make-up is Löwdin's, in the free atoms' orbitals. Each spin has levels of its own, which only roughly stand for the ion's multiplets.", "dipole_and_polarisability": "ωB97M-V without its VV10 term, in PySCF, with all electrons in x2c-TZVPPall and diffuse functions. The polarisability is the electronic part alone, from the dipole in small static fields."}, "checks_against_measurements": ["On 1 measured peak cross section of a transition metal's compound, BEB on Hartree–Fock's levels is off by 0.30 Å² (2.0%), but that is too few to judge. BEB on G₀W₀'s levels is off by 9.7%.", "The rates, and the cross sections away from the peak, aren't checked.", "On 23 measured first photoelectron bands of transition metals' compounds (mostly closed shells), G₀W₀ is off by a mean of 0.25 eV (2.6%) and at most 0.7 eV, which passes the limit of 5% that was set beforehand. Their deeper levels aren't checked.", "On 16 measured polarisabilities (of hydrides, halides, three metallocenes and OsO4), ωB97M-V is off by a mean of 0.31 Å³ (3.6%), which passes the limit of 6% that was set beforehand, as do its trends. It had no case like this one, so this counts as unchecked."], "vertical_ionisation_energy_eV": {"ωB97M-V": 8.69, "PBE0-D3(BJ)": 8.66, "r²SCAN-D4": 8.43, "B2GP-PLYP-D3(BJ)": 8.55, "CCSD(T)": 8.59}, "Hartree–Fock_orbitals_[binding_eV,kinetic_eV,electrons]": [[10.4, 46.8, 1, "moved to the ionisation energy"], [10.6, 39.9, 1], [12.7, 23.1, 3], [13.9, 26.6, 1], [13.9, 28.9, 2], [17.7, 82.3, 5], [18.0, 79.2, 3], [18.5, 79.5, 2], [19.3, 80.2, 2], [29.0, 15.8, 2], [41.2, 103.1, 2], [42.4, 103.3, 2], [45.4, 46.8, 1], [46.9, 49.4, 1], [49.6, 50.9, 2], [50.1, 45.6, 2], [76.4, 31.1, 1], [78.8, 30.7, 1], [715.5, 1013.4, 4]], "BEB_cross_section_Å²": {"10 eV": 0.0952, "12 eV": 0.31, "15 eV": 1.06, "20 eV": 2.72, "30 eV": 5.48, "50 eV": 7.91, "70 eV": 8.71, "100 eV": 8.82, "200 eV": 7.47, "500 eV": 4.65, "1000 eV": 2.89}, "its_peak": {"eV": 88, "Å²": 8.86}, "BEB_rate_coefficient_for_Maxwellian_electrons_m³_per_s": {"kT = 2 eV": {"value": 1.9e-16, "with_the_methods'_highest_and_lowest_ionisation_energies": [1.9e-16, 2.1e-16]}, "kT = 3 eV": {"value": 1.5e-15, "with_the_methods'_highest_and_lowest_ionisation_energies": [1.5e-15, 1.6e-15]}, "kT = 5 eV": {"value": 1e-14, "with_the_methods'_highest_and_lowest_ionisation_energies": [1e-14, 1e-14]}, "kT = 10 eV": {"value": 5.5e-14, "with_the_methods'_highest_and_lowest_ionisation_energies": [5.5e-14, 5.6e-14]}}, "on_G₀W₀'s_levels": {"G₀W₀_levels_[binding_eV,kinetic_eV,electrons,make-up]": [[8.5, 49.4, 1, "70% Nb 4d, 23% Cl 3p"], [9.1, 38.3, 1, "71% Nb 4d, 20% Nb 5s"], [12.0, 22.7, 1, "91% Cl 3p"], [12.1, 25.3, 2, "92% Cl 3p"], [12.5, 25.9, 1, "77% Cl 3p, 21% Nb 4d"], [13.1, 29.2, 2, "82% Cl 3p"], [15.5, 83.2, 6, "95% F 2p"], [16.0, 77.9, 2, "87% F 2p"], [16.3, 78.6, 2, "82% F 2p"], [17.0, 80.5, 2, "84% F 2p"], [24.4, 15.9, 2, "91% Cl 3s"], [35.6, 108.2, 2, "88% F 2s"], [36.5, 106.6, 2, "87% F 2s"], [42.0, 46.1, 2, "98% Nb 4p", "DFT's"], [44.1, 46.3, 4, "93% Nb 4p", "DFT's"], [68.4, 31.1, 2, "98% Nb 4s", "DFT's"], [674.1, 1012.9, 4, "100% F 1s", "DFT's"]], "BEB_cross_section_Å²": {"10 eV": 0.174, "12 eV": 0.473, "15 eV": 1.54, "20 eV": 3.75, "30 eV": 6.88, "50 eV": 9.54, "70 eV": 10.3, "100 eV": 10.3, "200 eV": 8.62, "500 eV": 5.3, "1000 eV": 3.28}, "its_peak": {"eV": 84, "Å²": 10.4}, "BEB_rate_coefficient_for_Maxwellian_electrons_m³_per_s": {"kT = 2 eV": 3e-16, "kT = 3 eV": 2.2e-15, "kT = 5 eV": 1.4e-14, "kT = 10 eV": 7e-14}, "agreement": "Its first level, at 8.54 eV, is 2% below ωB97M-V's vertical ionisation energy. Its peak is 18% above that on Hartree–Fock's levels, and its rate at kT = 3 eV is 46% above theirs."}, "in_ωB97M-V": {"dipole_moment_D": 1.51, "mean_polarisability_Å³": 8.1}, "atoms_in_ωB97X-D3(BJ)_Å": "Nb 0.000 0.000 0.000; F 0.632 -1.742 0.172; F -1.612 0.749 -0.554; Cl 1.565 1.579 0.610", "run_times": ["ωB97X-D3(BJ) relaxations of a neutral species, with its vibrations, and its single points in four functionals and with spin–orbit coupling, and its ions at that structure, its Hartree–Fock orbitals and its dipole in small fields, in PySCF (4 atoms): 674 s on 4 vCPUs (AMD EPYC).", "ωB97X-D3(BJ) single points of a neutral and its cation, with the neutral's Hartree–Fock orbitals and G0W0 levels, in PySCF (4 atoms): 42 s on 4 vCPUs (AMD EPYC)."]}